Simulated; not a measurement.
{"formula": "Pt3AuO6", "space_group": "Cmmm", "property": "band gap", "method": {"name": "HSE06, without phonons or spin–orbit coupling", "program": "dft", "known_error": "In our tests HSE06 and r²SCAN disagreed on which magnets are half-metals, as on Co₂MnSi and Co₂FeSi, and we have no test of one spin's gap against measurement."}, "notes": ["HSE06 exaggerates a metal's splitting of the spins, and can make a half-metal of one that really has no such gap, or no moments.", "The calculation keeps the crystal's symmetry, so it could miss a gap that needs orbitals or charges to order, or atoms to pair.", "The remaining notes are on the crystal's structure and ground state.", "Without a U, r²SCAN can turn an insulating oxide or halide with moments into a metal.", "r²SCAN can give a metal moments that are too large, or that the real one lacks, and can choose the wrong order."], "structure": {"cell": {"a": 7.306, "b": 10.348, "c": 3.124}, "sites": [["Pt", "2a", 0, 0, 0], ["Pt", "4f", 0.25, 0.25, 0.5], ["Au", "2b", 0.5, 0, 0], ["O", "4j", 0, 0.3384, 0.5], ["O", "8p", 0.1988, 0.1314, 0]], "relaxed_in": "r²SCAN", "starting_structure": "a calculated one from the Alexandria database"}, "values": {"band_gap_eV": 0.0, "gap_of_one_spin_eV": 1.24, "sizes_of_the_largest_moments_within_atomic_spheres_μB": {"Au": 0.49, "O": 0.2}}, "ground_state": {"method": "r²SCAN", "program": "dft", "energy_above_hull_meV_per_atom": 102, "band_gap_eV": 0.0, "band_gap_with_spin_orbit_eV": 0.0, "magnetic_order": "ferromagnetic"}, "notes_on_the_results": {"notes": ["It is a half-metal in HSE06: the majority spin has a gap of 1.24 eV, with the Fermi level about 0.4 eV above the gap's lower edge.", "In r²SCAN it isn't a half-metal."]}, "run_times": {"this_property": ["HSE06 single point with band energies (10 atoms, 150 k-points, bands at 8 k-points, spin-polarised): 62 s on 16 vCPUs (Intel Xeon).", "PBEsol+U single point (10 atoms, 45 k-points, spin-polarised): 5 s on 4 vCPUs (AMD EPYC).", "HSE06 single point (10 atoms, 150 k-points, spin-polarised): 27 s on 16 vCPUs (AMD EPYC).", "Together these used 24 vCPU-minutes."]}}